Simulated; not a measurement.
{"formula": "Ca4MnFe3O10", "space_group": "P2_1/c", "property": "Bader charges", "method": {"name": "r²SCAN+U (U = 1.7 eV on Mn and 2.5 eV on Fe), with Bader's analysis of the density", "program": "our DFT code", "known_error": "In our tests on over 100 crystals, our DFT code's and VASP's mean charges of an element differed by 0.01 e in the median, and by about 0.3 e at most, in perchlorates, where our DFT code's match a calculation with all the electrons."}, "notes": ["Sites are numbered by element in the order of the structure's list, and are given only where an element's atoms differ by 0.05 e or more.", "A Bader charge is not an oxidation state: in a salt it's usually smaller, and in an alloy it also counts how the atoms share the space.", "Our own script averages the atoms' charges, and gives any maximum of the density on a bond between two like atoms of a non-metal or metalloid to those atoms.", "The remaining notes are on the crystal's structure and ground state.", "In our tests on oxides, the gap in r²SCAN with a U missed measured ones by 0.5 eV on average, and was about as often too wide as too narrow.", "r²SCAN+U can choose the wrong magnetic order, or give one to a crystal that really has none."], "structure": {"cell": {"a": 5.524, "b": 5.382, "c": 15.967, "beta": 110.1}, "sites": [["Ca", "4e", 0.0879, 0.0291, 0.6098], ["Ca", "4e", 0.3716, 0.0255, 0.8905], ["Mn", "2a", 0, 0, 0], ["Fe", "2d", 0.5, 0, 0.5], ["Fe", "4e", 0.3134, 0.553, 0.7523], ["O", "4e", 0.0636, 0.0371, 0.1473], ["O", "4e", 0.2371, 0.7312, 0.0171], ["O", "4e", 0.2843, 0.2221, 0.0167], ["O", "4e", 0.297, 0.0251, 0.3639], ["O", "4e", 0.3734, 0.5966, 0.2496]], "relaxed_in": "r²SCAN+U (U = 1.7 eV on Mn and 2.5 eV on Fe)", "starting_structure": "a calculated one from the Materials Project"}, "values": {"mean_charges_e": {"Ca": 1.59, "Mn": 1.81, "Fe": 1.79, "O": -1.36}, "charges_of_unlike_sites_e": {"Fe1": 1.89, "Fe2": 1.74}, "mean_basin_volumes_Å3": {"Ca": 11.7, "Mn": 7.7, "Fe": 9.1, "O": 14.1}}, "ground_state": {"method": "r²SCAN+U", "program": "our DFT code", "energy_above_hull_meV_per_atom": 3, "magnetic_order": "antiferromagnetic"}, "run_times": {"this_property": ["Our DFT code, r²SCAN+U single point with Bader charges (36 atoms, 100 k-points, spin-polarised): 2.1 min on 16 vCPUs (AMD EPYC)."]}}